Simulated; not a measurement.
{"formula": "Zr9Ni2P4", "space_group": "P4/mbm", "property": "Raman spectrum", "method": {"name": "harmonic modes at Γ, from force constants by perturbation theory in r²SCAN", "program": "The DFT code, with our own scripts for the modes and their symmetries", "known_error": "In our tests on 8 metals, half of 23 measured Raman lines were met within 2.1%, but three were 13 to 15% off."}, "notes": ["Only a few kinds of bond are examined in naming a mode's motion, so it may also stretch others.", "The lines' areas aren't calculated.", "The k-points can move a metal's low modes far: in our tests a denser mesh raised one by half in one metal, and made a large imaginary one real in another."], "caution": "Some of these results are doubtful; see the notes after them.", "values": {"lines_allowed_by_symmetry": 28, "strongest_line_cm-1": null, "strongest_line_percent_of_area": null, "strongest_line_efficiency_1e-9_per_cm_per_sr": null, "total_efficiency_1e-9_per_cm_per_sr": null, "lines": [{"frequency_cm-1": 83, "symmetry": "A1g", "kinetic_energy_and_motion": "Zr 73%, Ni 17%"}, {"frequency_cm-1": 85, "symmetry": "B1g", "kinetic_energy_and_motion": "Zr 75%, Ni 17%"}, {"frequency_cm-1": 96, "symmetry": "Eg", "kinetic_energy_and_motion": "Zr 60%, Ni 33%"}, {"frequency_cm-1": 112, "symmetry": "B2g", "kinetic_energy_and_motion": "Zr 99%"}, {"frequency_cm-1": 123, "symmetry": "B1g", "kinetic_energy_and_motion": "Zr 88%"}, {"frequency_cm-1": 131, "symmetry": "Eg", "kinetic_energy_and_motion": "Zr 86%"}, {"frequency_cm-1": 141, "symmetry": "B2g", "kinetic_energy_and_motion": "Zr 81%"}, {"frequency_cm-1": 142, "symmetry": "A1g", "kinetic_energy_and_motion": "Zr 95%"}, {"frequency_cm-1": 144, "symmetry": "Eg", "kinetic_energy_and_motion": "Zr 71%, Ni 19%"}, {"frequency_cm-1": 145, "symmetry": "A1g", "kinetic_energy_and_motion": "Zr 85%"}, {"frequency_cm-1": 164, "symmetry": "B1g", "kinetic_energy_and_motion": "Zr 80%, Ni 18%"}, {"frequency_cm-1": 171, "symmetry": "Eg", "kinetic_energy_and_motion": "Zr 84%"}, {"frequency_cm-1": 172, "symmetry": "B2g", "kinetic_energy_and_motion": "Ni 59%, Zr 38%"}, {"frequency_cm-1": 175, "symmetry": "B1g", "kinetic_energy_and_motion": "Zr 84%"}, {"frequency_cm-1": 178, "symmetry": "B2g", "kinetic_energy_and_motion": "Zr 97%"}, {"frequency_cm-1": 187, "symmetry": "A1g", "kinetic_energy_and_motion": "Zr 50%, Ni 45%"}, {"frequency_cm-1": 188, "symmetry": "Eg", "kinetic_energy_and_motion": "Zr 71%, Ni 25%"}, {"frequency_cm-1": 197, "symmetry": "B1g", "kinetic_energy_and_motion": "Zr 55%, Ni 39%"}, {"frequency_cm-1": 198, "symmetry": "B2g", "kinetic_energy_and_motion": "Zr 77%, Ni 22%"}, {"frequency_cm-1": 207, "symmetry": "A1g", "kinetic_energy_and_motion": "Zr 82%, Ni 18%"}, {"frequency_cm-1": 285, "symmetry": "A1g", "kinetic_energy_and_motion": "P 92%; stretches Zr–P"}, {"frequency_cm-1": 288, "symmetry": "B1g", "kinetic_energy_and_motion": "P 85%, Zr 15%; turns NiP₂ groups"}, {"frequency_cm-1": 291, "symmetry": "B2g", "kinetic_energy_and_motion": "P 94%; stretches Zr–P"}, {"frequency_cm-1": 293, "symmetry": "Eg", "kinetic_energy_and_motion": "P 90%; turns NiP₂ groups"}, {"frequency_cm-1": 302, "symmetry": "Eg", "kinetic_energy_and_motion": "P 82%, Zr 17%; stretches Zr–P"}, {"frequency_cm-1": 338, "symmetry": "B2g", "kinetic_energy_and_motion": "P 95%; stretches Ni–P symmetrically"}, {"frequency_cm-1": 338, "symmetry": "A1g", "kinetic_energy_and_motion": "P 87%; stretches Ni–P symmetrically"}, {"frequency_cm-1": 351, "symmetry": "B1g", "kinetic_energy_and_motion": "P 82%, Ni 16%; stretches Ni–P antisymmetrically"}], "optical_modes_by_where_symmetry_allows_them": {"Raman": "7A1g + 7B1g + 7B2g + 7Eg", "infrared": "5A2u + 15Eu", "neither Raman nor infrared": "3A1u + 7A2g + 5B1u + 2B2u"}}, "structure": {"cell": {"a": 12.046, "c": 3.692}, "sites": [["Zr", "2a", 0, 0, 0], ["Zr", "4g", 0.0963, 0.5963, 0], ["Zr", "4h", 0.3808, 0.8808, 0.5], ["Zr", "8j", 0.1039, 0.8185, 0.5], ["Ni", "4g", 0.2545, 0.7545, 0], ["P", "8i", 0.0564, 0.2246, 0]], "relaxed_in": "r²SCAN", "starting_structure": "a measured one from the Crystallography Open Database"}, "ground_state": {"method": "r²SCAN", "program": "dft", "energy_above_hull_meV_per_atom": 0, "magnetic_order": "none"}, "notes_on_the_results": {"notes": ["In r²SCAN the crystal has no gap, so any laser would be in resonance.", "A separate calculation of its harmonic spectrum, by frozen waves, found no imaginary mode at its own wavevectors."]}, "run_times": {"this_property": ["r²SCAN DFPT Γ-point phonons with their ground state (30 atoms, 162 k-points): 1.8 h on 16 vCPUs (AMD EPYC)."]}}